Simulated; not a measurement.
{"formula": "VRh", "space_group": "Cmmm", "property": "surface energy and work function", "of": {"face": "(1 1 0)", "termination": "Rh, with V at 0.34 Å beneath it as cut"}, "method": {"name": "r²SCAN on a slab", "program": "dft", "known_error": "In our r²SCAN tests on four faces of Fe and Ni, work functions were 0.25 to 1.0 eV too low, and Fe's mean surface energy matched measurement; other magnets' are untested."}, "notes": ["The slab was started in the crystal's magnetic order, and no other was tried at the face.", "The surface stress is rough: in our test on one face of a metal, it went from 0.8 to 1.9 N/m with the mesh and the thickness.", "The moments are sizes, for each element's outermost atoms, however deep those lie. Each is within a sphere whose radius is about 0.4 of its atom's shortest bond, so a change in that bond at the face changes the value by that alone.", "The slab is bare and stoichiometric. A learned potential (PET-OMat) chose its cut and starting positions, from which r²SCAN relaxed it. A reconstruction may have been missed, and no other thickness was tried."], "caution": "The crystal's structure or ground state is in some doubt; see the notes after the results.", "structure": {"cell": {"a": 5.744, "b": 6.7, "c": 2.793}, "sites": [["V", "4g", 0.2054, 0, 0], ["Rh", "4j", 0, 0.2836, 0.5]], "relaxed_in": "r²SCAN", "starting_structure": "a calculated one from the Materials Project", "slab": {"atoms": 12, "thickness_A": 13.1, "surface_cell": {"a": 2.79, "b": 4.41, "gamma": 90.0}}}, "values": {"surface_energy_J_per_m2": 2.45, "work_function_eV": 4.76, "tensile_surface_stress_averaged_over_directions_N_per_m": 0.7, "outer_atoms_move_out_from_slab_middle_A": {"Rh": -0.08}, "moment_within_spheres_of_topmost_atoms_μB": {"V": 1.45}, "their_moment_within_spheres_in_the_crystal_μB": {"V": 0.52}}, "ground_state": {"method": "r²SCAN", "program": "dft", "energy_above_hull_meV_per_atom": 0, "magnetic_order": "antiferromagnetic", "kind_of_order_is_decided_in_this_method": false}, "notes_on_the_results": {"notes": ["The cut breaks 32.5 V–Rh (2.63 Å) and 16.2 Rh–Rh (2.90 to 2.91 Å) bonds per nm², for the two new faces together.", "Another cut of this face gives 2.43 J/m².", "The remaining notes are on the crystal's structure and ground state.", "The magnetic order is undecided, since the lowest states are too close to rank with confidence. DFT often gives a metal weak moments that the real one lacks, so this one's may not be real."]}, "run_times": {"this_property": ["The learned potential PET-OMat, first guess at the structure, which DFT may not use (4 atoms): 12 s on 4 vCPUs (Intel Xeon).", "The learned potential PET-OMat, screening and relaxations of candidate slabs, 3 runs (at most 96 atoms): from 29 s (1 face) to 85 s (12 faces) on 16 vCPUs, summing to 2.4 min.", "r²SCAN relaxation in a fixed cell, 6 runs (spin-polarised, cell with vacuum): from 91 s (12 atoms, 117 k-points, 4 steps) to 61 min (32 atoms, 52 k-points, 10 steps) on 16 vCPUs (AMD EPYC), summing to 81 min.", "r²SCAN single point, 11 runs (spin-polarised): from 70 s (4 atoms, 4,140 k-points) to 8.3 min (32 atoms, 100 k-points, cell with vacuum) on 16 vCPUs, summing to 38 min.", "Together these used 32 vCPU-hours.", "These runs were for 6 cuts of its faces together."]}}